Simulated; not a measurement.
{"formula": "SrBiO3", "space_group": "P2_1/c", "property": "point defect", "of": {"defect": "Bi vacancy", "site": ["Bi", "2d", 0.5, 0, 0.5]}, "method": {"name": "r²SCAN supercell at one k-point, searched from several starting structures in PBEsol, corrected for its size, and set against HSE06's band edges", "program": "VASP 6.6.1, with our DFT code for the band edges and the permittivity, and pydefect 0.10.1 for the correction", "known_error": "This sort of defect wasn't checked systematically, but donors' levels deeper than 0.1 eV were 0.4 eV from measured ones on average, and anion vacancies' 0.6 eV; formation energies were 0.5 eV off for Schottky and Frenkel pairs, nearly all in halides, and a like calculation of neutral oxygen vacancies was 0.8 eV off."}, "notes": ["Two or more of the vacancy's holes can bond the anions around it in many ways, and the search began from few of those. In our tests on cations' vacancies a wider one lowered some states by over 1 eV, and changed the stable charges of 25 of 38, mostly by adding a positive one low in the gap. So at the charges that hold that many holes the energy may be too high, and a stable charge or a level may be missing or wrong.", "The remaining notes are on the crystal's structure and ground state.", "With spin–orbit coupling a gap in r²SCAN is usually too narrow, so it needn't be nearer the real one than the gap without."], "caution": "Some of these results are doubtful; see the notes after them.", "structure": {"cell": {"a": 5.947, "b": 6.128, "c": 10.363, "beta": 124.94}, "sites": [["Sr", "4e", 0.2366, 0.0502, 0.7507], ["Bi", "2a", 0, 0, 0], ["Bi", "2d", 0.5, 0, 0.5], ["O", "4e", 0.1298, 0.2154, 0.4413], ["O", "4e", 0.2345, 0.6932, 0.4476], ["O", "4e", 0.3419, 0.0417, 0.2376]], "relaxed_in": "r²SCAN", "starting_structure": "a measured one from the Crystallography Open Database"}, "values": {"host_band_gap_eV": 1.19, "stable_charges": [3, 1, -3], "further_charges_may_be_stable": true, "transition_levels": [{"charges": "+3/+1", "above_valence_band_eV": 0.52, "below_conduction_band_eV": 0.68}, {"charges": "+1/-3", "above_valence_band_eV": 0.63, "below_conduction_band_eV": 0.56}], "formation_energy_with_fermi_level_at_valence_band_top_eV": {"+3": 0.32, "+1": 1.35, "-1": 3.36, "-3": 3.88}, "formation_energy_with_fermi_level_in_mid_gap_eV": 1.95, "growth_for_these_energies": {"chemical_potentials_from_elements_at_0_K_eV": {"Bi": -2.23}, "in_equilibrium_with": ["solid Sr₄Bi₂O₉ (structure by analogy)", "solid Sr₂Bi₂O₅ from the Materials Project"]}, "opposite_growth": {"chemical_potentials_from_elements_at_0_K_eV": {"Bi": -2.22}, "in_equilibrium_with": ["solid SrBi₂O₄ from the Materials Project", "solid Sr₂Bi₂O₅ from the Materials Project"], "adds_to_formation_energy_eV": 0.01}}, "ground_state": {"method": "r²SCAN", "program": "our DFT code", "energy_above_hull_meV_per_atom": 0, "magnetic_order": "none"}, "notes_on_the_results": {"notes": ["Charges from +3 to −3 were calculated, in a supercell of 80 atoms whose images lie 11.9 Å apart. There, at one mean-value k-point, away from Γ, VASP relaxed 19 defect structures with PBEsol, and then, with r²SCAN, the best at each charge that the defect held. A relaxation stops, often at its first step in the second functional, once it is predicted to gain under 4 meV more in the first or 8 meV in the second, and that gain is counted. One that runs out of steps may have up to 50 meV left. The size correction (after Kumagai and Oba) uses a static permittivity of 26 to 37 by axis. Of two sites it is on the one that is lowest at a charge of +1, by 0.03 eV in PBEsol. Its other charges were started only there, and on another site its levels may differ.", "Aligned by the mean electrostatic potential, HSE06's valence-band top lies 0.36 eV below r²SCAN's, and its conduction-band bottom 0.13 eV above r²SCAN's, whose gap is 0.70 eV with the supercell's settings. These values leave out spin–orbit coupling, which narrows the ground state's gap by 0.10 eV. Unless it is said below, a deep level stays put while those edges move, so its depth changes by that edge's shift.", "The level (+3/+1) is where those two charges cross, but the charge +2 may be stable between them, since not every starting structure settled in the search for a distortion that traps its electron. The charge of +1 may not be stable at all, since the state at a charge of +2 may lie lower. The level (+1/−3) is where those two charges cross, but the charge −2 may be stable between them, since its hole might trap itself in so polar a crystal, and no distortion that would trap it was calculated. The charge of +1 may not be stable at all, since the state at a charge of −2 may lie lower.", "At a charge of +1, its 6 nearest O (at first 2.32 Å away) move about 0.05 Å outwards. At a charge of +3, its 6 nearest O (at first 2.32 Å away) move about 0.05 Å outwards. At a charge of −3, its 6 nearest O (at first 2.32 Å away) move about 0.1 Å outwards.", "By these energies the crystal can't form from O₂ at 1000 K and 1 bar (−1.10 eV for O), so the growth that needs the least of that gas is taken, whether or not it is the best.", "Not every starting structure settled in the search for a distortion that traps an electron at a charge of +3, so a lower state at a charge of +2 may have been missed.", "These further numbers aren't settled. By r²SCAN's own states, at +3, +1, −1 and −3, (+1/−3) lies 0.56 eV below the conduction-band bottom. With a calculated band mass of 0.39 free-electron masses, a hydrogen-like model would bind the electron at a charge of +2 by roughly 0.052 eV. With a calculated band mass of 1.3 free-electron masses, a hydrogen-like model would bind the hole at a charge of −2 by roughly 0.17 eV.", "The remaining notes are on the crystal's structure and ground state.", "Learned potentials relaxed some other structures of this formula and put them higher, and DFT didn't calculate them, so one may still be lower.", "At its size, the gap in r²SCAN is typically 20 to 40% too narrow, by our tests, and can be under half the real one."]}, "run_times": {"this_property": ["Our DFT code, r²SCAN single point (20 atoms, 126 k-points): 7 s on 16 vCPUs (AMD EPYC).", "Our DFT code, HSE06 single point with band energies (20 atoms, 60 k-points, bands at 6 k-points): 3.0 min on 16 vCPUs (AMD EPYC).", "Our DFT code, r²SCAN single point with band energies (20 atoms, 75 k-points, bands at 4 k-points): 14 s on 4 vCPUs (AMD EPYC).", "Our DFT code, r²SCAN DFPT Γ-point phonons, permittivity and Born charges with their ground state (20 atoms, 72 k-points, further k-points of its own for the field's response): 92 s on 16 vCPUs (AMD EPYC).", "pydefect, finite-size charge corrections, 21 runs: 2 to 3 s each on 4 vCPUs, summing to 44 s.", "Its runs, timed or not, include those on the perfect crystal, and any on an element, but not those behind its hull of competing phases."]}}